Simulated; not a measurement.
{"subject": "Diffusion of one Ir adatom at a B step (with a triangular microfacet), with Cu in every second site of its edge, of Ir(111)", "series": ["Ir adatoms at a B step (with a triangular microfacet) of Ir(111), with a solute in its edge, in which the solute changes"], "substrate": "The cell has Cu₂Ir₉₄ and one adatom, in 10.84 × 12.72 Å at 90°, and is 24.9 Å high. It was cut from the fcc crystal (a = 3.834 Å in r²SCAN+rVV10), with close-packed rows along x, and its lowest 48 atoms are held. The slab is the vicinal (3 3 2) face, whose straight steps have no kinks and lie only five or six rows apart. The added element's arrangement is a chosen model, and wasn't compared with others, such as mixed, clustered or misfitted ones. The clean slab was relaxed in each semilocal method, also from one random shake, which found nothing lower by over 0.02 eV. No other reconstruction was tried, whatever the real face does.", "method": {"r²SCAN+rVV10": "Plane-wave PAW in the DFT code, with a cutoff of 570 eV (the middle of a smooth one), 3 × 3 k-points centred on Γ, Gaussian smearing of 0.15 eV extrapolated to zero, and a dipole correction. Spin is collinear, with a free moment. Each site and saddle is converged to 0.03 eV/Å on DFT's own forces, and each saddle's DFT curvature along its path is negative or nearly zero, unless a doubt says otherwise. Forces had an SCF tolerance of 1e-6 eV an atom, which is looser than the default. Each energy had the default, and the program's search for lower electronic states.", "PBEsol": "Converged in the same way at its own lattice constant (-0.1%), with a cutoff of 420 eV. Its points began at r²SCAN+rVV10's, and it had no search of its own for other sites or paths.", "RPBE": "Converged in the same way at its own lattice constant (+1.4%), with a cutoff of 420 eV. Its points began at r²SCAN+rVV10's, and it had no search of its own for other sites or paths.", "search": "The learned potential PET-MAD-S v1.6.0, corrected to this case's 49 r²SCAN+rVV10 points, proposed the structures. From 23 unlike places it found 7 sites and traced 6 paths between sites, and 3 exchanges with one surface atom, of which DFT followed the lowest if it came within about 0.6 eV of the hops. Every energy here is DFT's, but which sites a saddle joins, and the stability of each point in other directions, rest on that corrected potential.", "left_out": "The energies have no zero-point or thermal part, and no spin–orbit coupling. The cell is neutral, and the surface has no defects but those named."}, "known_errors": ["Against 5 measured barriers along steps, r²SCAN+rVV10's median error is 35% (0.27 eV), and against 10 measured Ehrlich–Schwoebel barriers it is 0.15 eV (120% of their mean size), with 0.68 eV the worst. PBEsol's are 39% and 136%, and RPBE's 30% and 98%. Always guessing the median measured value would err by 18% and 0.05 eV (44%), so both miss our marks. It was noticed afterwards that one measured descent probably counts from a trap at the step's brink. Counted so, r²SCAN+rVV10's median error falls to 0.10 eV (85%), which still misses. Real steps have kinks, at which descent can be easier. On flat faces, mostly of metals, r²SCAN+rVV10's barriers have a median error of 26% against 87 measurements, which misses our mark of 20%.", "Against 26 measured adsorption energies of metal atoms, nearly all on metals, r²SCAN+rVV10's median error is 26% (0.53 eV; always guessing the measured median gives 15%), and it binds too strongly in 21. That misses our mark of 10%.", "A harder search from other starts, begun on another potential, was made for 7 random cases of this sort (1 slower one had not ended, and may do worse). It changed none of 27 barriers by over 0.03 eV, and 1 more had a value in only one of the searches. Rearranged structures are only met by chance, and it met one over 0.1 eV below the usual search's lowest in none of those cases.", "In 4 random cases at steps, one more layer with a finer k-mesh and more vacuum changed barriers by a mean of 0.02 eV (4% of their mean size) and at most 0.05 eV, and adsorption energies by a mean of 0.01 eV (1% or less of their mean size) and at most 0.01 eV. It changed one case's Ehrlich–Schwoebel barriers by more, from +0.09 to -0.06 eV by a hop, and from -0.07 to -0.16 by exchange. Wider terraces weren't tried. "], "meanings": "An adsorption energy is from the clean slab and the free atom, and is negative where the atom binds. The terrace's hop runs along the step, between the first and second rows behind the edge's own. A barrier for descending counts from the lowest site at the brink, or from the terrace's if the brink has none. An Ehrlich–Schwoebel barrier is the descent's saddle less that of the terrace's hop. In an exchange the adatom takes the place of an atom of the edge, and pushes it out to the step's foot. Exchange on the terrace and along the foot isn't covered, though on some (100) faces it is the terrace's easier move.", "doubts": ["Some of these results are doubtful; see the notes after them."], "energies_eV": {"barrier for hopping on the terrace": {"PBEsol": 0.447}, "barrier for hopping along the step's foot": {"r²SCAN+rVV10": 0.699, "PBEsol": 0.695, "RPBE": 0.618}, "barrier for descending by a hop": {"r²SCAN+rVV10": 1.31, "PBEsol": 1.362, "RPBE": 1.236}, "Ehrlich–Schwoebel barrier, by a hop": {"r²SCAN+rVV10": 0.611, "PBEsol": 0.574, "RPBE": 0.483}, "barrier for descending by exchange": {"r²SCAN+rVV10": 0.526, "PBEsol": 0.59, "RPBE": 0.513}, "Ehrlich–Schwoebel barrier, by exchange": {"r²SCAN+rVV10": -0.174, "PBEsol": -0.199, "RPBE": -0.24}, "energy at the step's foot, from the terrace": {"r²SCAN+rVV10": -0.941, "PBEsol": -1.023, "RPBE": -0.739}, "adsorption energy at the step's foot": {"r²SCAN+rVV10": -6.448, "PBEsol": -7.199, "RPBE": -5.549}, "adsorption energy in the rearranged structure": {"r²SCAN+rVV10": -7.526}}, "agreement_between_methods": ["The barrier for hopping along the step's foot spans 0.081 eV among these 3 methods, or 12% of their mean size.", "The adsorption energy at the step's foot spans 1.650 eV among these 3 methods, or 26% of their mean size.", "Of descent by a hop and descent by exchange, descent by exchange is lower in r²SCAN+rVV10, PBEsol and RPBE.", "They agree on the sign of each energy that more than one of them gives."], "rates_per_second": {"about": "At 25, 100, 250 and 400 °C, for crossing one copy of that saddle from the site that its barrier counts from, by transition-state theory with no tunnelling or recrossing. Every method takes r²SCAN+rVV10's prefactors, which treat the adatom alone, on a held slab, as a quantum harmonic oscillator. The prefactors haven't been checked against measurements, and an error of 0.1 eV in a barrier changes a rate 49-fold at 25 °C and 5.6-fold at 400 °C.", "hopping on the terrace": {"prefactor": "2.5e12, 2.5e12, 2.5e12, 2.5e12 (from vibrations of 2.5, 2.9 and 4.9 THz at the site, and 2.9 and 4.9 THz across the saddle)", "r²SCAN+rVV10": "9.8e4, 3.0e6, 1.5e8, 1.3e9", "PBEsol": "6.9e4, 2.3e6, 1.2e8, 1.1e9", "RPBE": "9.4e4, 2.9e6, 1.5e8, 1.3e9", "fastest_over_slowest": "1.4, 1.3, 1.2, 1.2"}, "hopping along the step's foot": {"prefactor": "1.6e12, 1.6e12, 1.6e12, 1.6e12 (from vibrations of 2.0, 3.1 and 4.5 THz at the site, and 3.8 and 4.7 THz across the saddle)", "r²SCAN+rVV10": "2.4e0, 5.8e2, 2.9e5, 9.3e6", "PBEsol": "2.8e0, 6.5e2, 3.2e5, 9.9e6", "RPBE": "5.7e1, 7.1e3, 1.8e6, 3.8e7", "fastest_over_slowest": "23, 12, 6, 4"}, "descending by a hop": {"prefactor": "2.3e12, 2.3e12, 2.3e12, 2.3e12 (from vibrations of 2.4, 2.7 and 5.2 THz at the site, and 3.1 and 4.8 THz across the saddle)", "r²SCAN+rVV10": "1.7e-10, 4.7e-6, 5.6e-1, 3.6e2", "PBEsol": "2.2e-11, 9.4e-7, 1.8e-1, 1.5e2", "RPBE": "3.0e-9, 4.7e-5, 2.9e0, 1.3e3", "fastest_over_slowest": "1.3e2, 50, 16, 8.8"}, "descending by exchange": {"prefactor": "2.5e12, 2.5e12, 2.5e12, 2.5e12 (assumed to be that for hopping on the terrace, so these rates may be tenfold off or more)", "r²SCAN+rVV10": "3.2e3, 1.9e5, 2.1e7, 2.8e8", "PBEsol": "2.6e2, 2.7e4, 5.1e6, 9.4e7", "RPBE": "5.3e3, 2.9e5, 2.8e7, 3.6e8", "fastest_over_slowest": "20, 11, 5.5, 3.8"}}, "sites_and_saddles_in_r²SCAN+rVV10": {"terrace site": {"nearest_neighbours_A": "2 Ir at 2.43, 1 Ir at 2.47", "distance_beyond_the_edge's_row_A": -2.95, "height_over_the_edge's_row_A": 1.95, "most_displaced_atom_of_the_slab": "Ir, by 0.16 Å", "adatom's_Bader_charge_e": -0.07, "adatom's_Hirshfeld_moment_muB": 1.05, "cell's_moment_muB": 2.85, "change_in_the_work_function_eV": -0.37, "atoms_around_the_adatom_A": "Ir 0.00 0.00 0.00; Ir 1.45 1.07 -1.63; Ir -1.46 1.07 -1.63; Ir 0.00 -1.36 -2.06; Cu 0.00 3.29 -1.39; Ir 2.74 -1.26 -2.14; Ir -2.75 -1.26 -2.14"}, "saddle on the terrace": {"nearest_neighbours_A": "2 Ir at 2.41", "distance_beyond_the_edge's_row_A": -3.33, "height_over_the_edge's_row_A": 1.98, "most_displaced_atom_of_the_slab": "Ir, by 0.16 Å", "adatom's_Bader_charge_e": -0.05, "adatom's_Hirshfeld_moment_muB": 1.3, "cell's_moment_muB": 2.18, "change_in_the_work_function_eV": -0.36, "adatom's_rough_share_of_the_motion_along_the_path": 0.94, "atoms_around_the_adatom_A": "Ir 0.00 0.00 0.00; Ir -0.75 1.54 -1.69; Ir 0.75 -0.96 -2.08; Ir 1.99 1.38 -1.66; Ir -2.03 -0.86 -2.04; Ir 0.69 3.67 -1.36; Ir -3.44 1.41 -1.72; Ir 3.42 -0.87 -2.09; Ir -0.70 -3.21 -2.50; Ir -0.70 0.25 -4.11"}, "site at the brink": {"energy_over_the_terrace_site_eV": -0.261, "nearest_neighbours_A": "2 Ir at 2.45, 1 Ir at 2.47", "distance_beyond_the_edge's_row_A": -1.49, "height_over_the_edge's_row_A": 1.96, "most_displaced_atom_of_the_slab": "Ir, by 0.11 Å", "adatom's_Bader_charge_e": -0.11, "adatom's_Hirshfeld_moment_muB": 0.46, "cell's_moment_muB": 0.68, "change_in_the_work_function_eV": -0.38, "atoms_around_the_adatom_A": "Ir 0.00 0.00 0.00; Ir -1.43 -0.44 -1.95; Ir 1.43 -0.44 -1.95; Ir 0.00 1.83 -1.66; Ir 0.00 -2.72 -2.40; Cu -2.75 1.85 -1.65; Cu 2.75 1.85 -1.65; Ir 0.00 0.80 -4.02"}, "saddle of the descent by a hop": {"energy_over_the_terrace_site_eV": 1.049, "nearest_neighbours_A": "1 Ir at 2.29, 1 Cu at 2.36", "distance_beyond_the_edge's_row_A": 1.0, "height_over_the_edge's_row_A": 1.44, "most_displaced_atom_of_the_slab": "Ir, by 0.23 Å", "adatom's_Bader_charge_e": -0.14, "adatom's_Hirshfeld_moment_muB": 1.31, "cell's_moment_muB": 1.2, "change_in_the_work_function_eV": -0.19, "adatom's_rough_share_of_the_motion_along_the_path": 0.97, "atoms_around_the_adatom_A": "Ir 0.00 0.00 0.00; Ir 1.50 -0.72 -1.57; Cu -1.66 -0.70 -1.53; Ir -0.09 0.58 -3.42; Ir -0.07 -2.94 -1.92; Ir 2.64 0.60 -3.43; Cu 4.05 -0.72 -1.56; Ir 2.64 -2.98 -1.93"}, "saddle of the descent by exchange": {"energy_over_the_terrace_site_eV": 0.265, "nearest_neighbours_A": "1 Ir at 2.39, 1 Ir at 2.42", "distance_beyond_the_edge's_row_A": -0.9, "height_over_the_edge's_row_A": 2.01, "most_displaced_atom_of_the_slab": "Ir, by 0.11 Å", "adatom's_Bader_charge_e": -0.14, "adatom's_Hirshfeld_moment_muB": 1.2, "cell's_moment_muB": 1.77, "change_in_the_work_function_eV": -0.36, "adatom's_rough_share_of_the_motion_along_the_path": 0.91, "atoms_around_the_adatom_A": "Ir 0.00 0.00 0.00; Ir 0.81 1.30 -1.83; Ir -0.62 -1.03 -2.09; Cu -1.93 1.26 -1.71; Ir 2.11 -0.98 -2.14; Ir -3.34 -0.99 -2.17; Cu 3.51 1.27 -1.80"}, "site at the step's foot": {"energy_over_the_terrace_site_eV": -0.941, "nearest_neighbours_A": "1 Ir at 2.49, 1 Ir at 2.51, 1 Ir at 2.53, 1 Ir at 2.74, 1 Cu at 2.77", "distance_beyond_the_edge's_row_A": 2.33, "height_over_the_edge's_row_A": -0.04, "most_displaced_atom_of_the_slab": "Ir, by 0.11 Å", "adatom's_Bader_charge_e": -0.11, "adatom's_Hirshfeld_moment_muB": 0.49, "cell's_moment_muB": 1.5, "change_in_the_work_function_eV": -0.07, "atoms_around_the_adatom_A": "Ir 0.00 0.00 0.00; Ir 1.08 -2.22 -0.35; Ir 1.17 1.32 -1.79; Ir -0.24 -1.03 -2.30; Ir -1.57 1.28 -1.84; Cu -1.60 -2.24 -0.30; Ir 2.53 -1.01 -2.26; Ir -2.95 -1.00 -2.24; Ir -0.21 3.62 -1.48"}, "saddle along the step's foot": {"energy_over_the_terrace_site_eV": -0.242, "nearest_neighbours_A": "1 Cu at 2.42, 1 Ir at 2.46, 1 Ir at 2.57, 1 Ir at 2.59, 1 Ir at 2.69", "distance_beyond_the_edge's_row_A": 1.74, "height_over_the_edge's_row_A": -0.1, "most_displaced_atom_of_the_slab": "Cu, by 0.97 Å, with its neighbours 1 Ir at 2.42, 1 Ir at 2.46, 1 Ir at 2.53, 1 Ir at 2.64, 1 Ir at 2.68 Å", "adatom's_Bader_charge_e": -0.13, "adatom's_Hirshfeld_moment_muB": 0.0, "change_in_the_work_function_eV": -0.03, "adatom's_rough_share_of_the_motion_along_the_path": 0.54, "atoms_around_the_adatom_A": "Ir 0.00 0.00 0.00; Cu -0.49 -2.29 0.60; Ir 1.02 -0.44 -2.19; Ir -0.39 1.92 -1.67; Ir 2.00 -1.64 -0.16; Ir -1.73 -0.42 -2.01; Ir -2.96 -1.75 -0.14; Ir 2.34 1.90 -1.72; Ir -0.39 -2.78 -2.53; Ir -3.11 1.91 -1.72; Ir 1.00 -4.00 -0.54"}, "rearranged structure": {"energy_over_the_terrace_site_eV": -2.018, "nearest_neighbours_A": "1 Ir at 2.60, 1 Ir at 2.65, 1 Cu at 2.65, 2 Ir at 2.66, 2 Ir at 2.67, 1 Ir at 2.70", "distance_beyond_the_edge's_row_A": 0.03, "height_over_the_edge's_row_A": 0.02, "most_displaced_atom_of_the_slab": "Cu, by 2.66 Å, with its neighbours 1 Ir at 2.47, 1 Ir at 2.62, 1 Ir at 2.63, 1 Ir at 2.64, 1 Ir at 2.65 Å", "adatom's_Bader_charge_e": -0.12, "adatom's_Hirshfeld_moment_muB": 0.0, "change_in_the_work_function_eV": -0.03, "atoms_around_the_adatom_A": "Ir 0.00 0.00 0.00; Ir -0.01 -1.07 -2.37; Ir 1.36 -2.24 -0.36; Cu 1.35 2.27 0.29; Ir -1.36 -2.26 -0.36; Ir -1.37 1.31 -1.86; Ir 2.67 0.00 -0.01; Ir -2.67 -0.02 -0.02; Ir 1.36 1.26 -1.96; Ir -2.72 -1.07 -2.36; Ir 2.72 -1.07 -2.36; Ir -0.01 3.59 -1.53"}}, "clean_surface": {"work_function_eV": {"r²SCAN+rVV10": 5.35, "PBEsol": 5.35, "RPBE": 5.08}}, "free_atom": {"moment_muB": {"r²SCAN+rVV10": 3.0, "PBEsol": 3.0, "RPBE": 3.0}}, "notes_on_the_results": {"doubts": ["The search met a structure in which the atom has gone beneath the surface, or displaced or reacted with its atoms, and which is 1.08 eV lower in r²SCAN+rVV10. So any barriers are those of a metastable adatom. In r²SCAN+rVV10 that structure is the exchange's end.", "For the clean slab, the program warned in r²SCAN+rVV10 that it couldn't rule out a lower magnetic state."]}, "run_times": ["r²SCAN+rVV10 relaxation of a bulk metal in the DFT code (1 atoms): 12 s on 8 vCPUs (AMD EPYC).", "r²SCAN+rVV10 relaxation of a clean slab (96 atoms): 3,296 s on 16 vCPUs (AMD EPYC).", "search for sites and paths on the learned potential PET-MAD-S v1.6.0 (97 atoms): 740 s on 8 vCPUs (Intel Xeon).", "r²SCAN+rVV10 single points that steer the search in the DFT code, 8 runs (97 atoms): 846 to 2,531 s each on 16 vCPUs (AMD EPYC, Intel Xeon).", "search for sites and paths on the learned potential PET-MAD-S v1.6.0, corrected to the DFT points so far, 5 runs (97 atoms): 411 to 743 s each on 8 vCPUs (AMD EPYC, Intel Xeon).", "r²SCAN+rVV10 points that settle a minimum, and its search for lower states, in the DFT code, 4 runs (97 atoms): 1,729 to 2,683 s each on 16 vCPUs (AMD EPYC).", "convergence of a site or saddle in the DFT code, with no result as it ran out of memory, 8 runs: 1,011 to 5,209 s each on 16 vCPUs (AMD EPYC, Intel Xeon).", "r²SCAN+rVV10 points that settle a saddle, and its search for lower states, in the DFT code, 8 runs (97 atoms): 1,096 to 6,817 s each on 32 vCPUs (AMD EPYC, AMD EPYC 9755, Intel Xeon).", "r²SCAN+rVV10 single point of a clean slab, with the search for lower states, in the DFT code (96 atoms): 6,222 s on 16 vCPUs (Intel Xeon).", "r²SCAN+rVV10 states of a free atom in the DFT code (1 atoms): 242 s on 8 vCPUs (AMD EPYC).", "r²SCAN+rVV10 single points for the adatom's vibrations in the DFT code, 6 runs (97 atoms): 1,043 to 5,123 s each on 16 vCPUs (AMD EPYC, Intel Xeon, Intel Xeon 6975P-C).", "PBEsol relaxation of a bulk metal in the DFT code (1 atoms): 8 s on 8 vCPUs (AMD EPYC).", "PBEsol relaxation of a clean slab, 2 runs (96 atoms): 74 to 657 s each on 16 vCPUs (AMD EPYC, Intel Xeon).", "PBEsol single point of a clean slab, with the search for lower states, in the DFT code (96 atoms): 1,132 s on 16 vCPUs (AMD EPYC 9755).", "PBEsol states of a free atom in the DFT code (1 atoms): 30 s on 8 vCPUs (AMD EPYC).", "PBEsol points that settle a minimum, and its search for lower states, in the DFT code, 3 runs (97 atoms): 591 to 1,038 s each on 16 vCPUs (AMD EPYC, Intel Xeon).", "PBEsol points that settle a saddle, and its search for lower states, in the DFT code, 6 runs (97 atoms): 730 to 2,530 s each on 16 vCPUs (AMD EPYC, AMD EPYC 9755, Intel Xeon, Intel Xeon Platinum 8488C).", "RPBE relaxation of a bulk metal in the DFT code (1 atoms): 9 s on 8 vCPUs (AMD EPYC).", "RPBE relaxation of a clean slab, 2 runs (96 atoms): 132 to 2,357 s each on 16 vCPUs (Intel Xeon, Intel Xeon 6975P-C).", "RPBE single point of a clean slab, with the search for lower states, in the DFT code (96 atoms): 1,004 s on 16 vCPUs (AMD EPYC 9755).", "RPBE states of a free atom in the DFT code (1 atoms): 49 s on 8 vCPUs (AMD EPYC).", "RPBE points that settle a minimum, and its search for lower states, in the DFT code, 3 runs (97 atoms): 518 to 839 s each on 16 vCPUs (AMD EPYC, Intel Xeon).", "RPBE points that settle a saddle, and its search for lower states, in the DFT code, 6 runs (97 atoms): 1,032 to 2,457 s each on 16 vCPUs (AMD EPYC, Intel Xeon)."]}